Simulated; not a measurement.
{"formula": "C4H10BN3", "space_group": "P2_1/c", "property": "effective masses", "method": {"name": "r²SCAN+rVV10 without spin–orbit coupling or phonons, as the bare bands' conductivity masses, averaged over each edge's carriers at 300 K", "program": "The DFT code and BoltzTraP2 26.3.1"}, "notes": ["A carrier's mass is the harmonic mean over directions.", "The distance to the next band is the least at one k-point, among the states within 0.1 eV of the edge.", "Values are capped at 50 mₑ. A heavier mass is only rough, and the interpolation's noise can make it far too light.", "Coordinates of k are in the reciprocal axes of the conventional cell.", "The remaining notes are on the crystal's structure and ground state.", "In a crystal of molecules, the gap in r²SCAN+rVV10 was typically 35 to 45% narrower than by G₀W₀ in our tests."], "values": {"electron_mass_mₑ": 5.9, "electron_masses_by_direction_mₑ": {"at 16° from [101]": 4.5, "at 10° from [10−1]": 6.4, "along b": 8.0}, "electron_density_of_states_mass_mₑ": 7.1, "effective_density_of_conduction_states_at_300_K_per_cm3": 4.7e+20, "conduction_bottom_at": "near k = (0.49, 0.15, −0.01)", "distance_to_the_next_conduction_band_eV": 0.0, "hole_mass_mₑ": 8.8, "hole_masses_by_direction_mₑ": {"along b": 5.3, "at 8° from c": 7.4, "at 8° from the normal to the bc plane": "over 50"}, "hole_density_of_states_mass_mₑ": 10, "effective_density_of_valence_states_at_300_K_per_cm3": 8.4e+20, "valence_top_at": "near k = (0, 0.42, 0)", "distance_to_the_next_valence_band_eV": 0.0}, "structure": {"cell": {"a": 11.248, "b": 4.449, "c": 12.396, "beta": 102.13}, "sites": [["C", "4e", 0.0591, 0.2228, 0.1187], ["C", "4e", 0.2443, 0.1578, 0.8767], ["C", "4e", 0.2444, 0.5118, 0.2095], ["C", "4e", 0.4141, 0.6918, 0.3591], ["H", "4e", 0.0296, 0.6947, 0.8723], ["H", "4e", 0.06, -0.0219, 0.1178], ["H", "4e", 0.0813, 0.1904, 0.5435], ["H", "4e", 0.2087, 0.6562, 0.0257], ["H", "4e", 0.2724, 0.1911, 0.9646], ["H", "4e", 0.3072, 0.5614, 0.6346], ["H", "4e", 0.3805, 0.5571, 0.0991], ["H", "4e", 0.4117, 0.6025, 0.8113], ["H", "4e", 0.4174, 0.7464, 0.4453], ["H", "4e", 0.4941, 0.5613, 0.3514], ["B", "4e", 0.2856, 0.6759, 0.11], ["N", "4e", 0.1499, 0.2169, 0.3137], ["N", "4e", 0.1512, 0.1738, 0.711], ["N", "4e", 0.3037, 0.5228, 0.317]], "relaxed_in": "r²SCAN+rVV10", "starting_structure": "a measured one from the Crystallography Open Database"}, "ground_state": {"method": "r²SCAN+rVV10", "program": "dft", "energy_above_hull_meV_per_atom": 319, "magnetic_order": "none"}, "notes_on_the_results": {"notes": ["Holes, whose edge lies at a point near k = (0, 0.42, 0): 5.33 mₑ along b, 7.43 at 8° from c and 51 at 8° from the normal to the bc plane, with a harmonic mean of 8.77. Their density-of-states mass, with all bands and valleys, is 10.4 mₑ. At the edge's own wavevector, the next band lies 0.04 eV lower. Among the states within 0.1 eV of the edge, that vertical distance falls to zero.", "The remaining notes are on the crystal's structure and ground state.", "Its volume ends 9% smaller than in the measured structure from which it began. The calculation leaves out thermal and zero-point expansion."], "on_the_method": {"known_error": "We have no test on crystals of molecules or on bands as narrow as its electrons' and holes', whose masses depend strongly on the functional, and whose real carriers often hop as small polarons."}}, "run_times": {"this_property": ["r²SCAN+rVV10 single point with band energies, 6 runs (72 atoms, 18 k-points): from 7 s (bands at 2 k-points) to 2.8 min (bands at 220 k-points) on 16 vCPUs, summing to 7.9 min.", "BoltzTraP2, band interpolation and Boltzmann transport (72 atoms, 10 bands, 475 irreducible k-points): 4 s on 4 vCPUs (Intel Xeon).", "Together these used 2.1 vCPU-hours."]}}